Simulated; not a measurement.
{"formula": "TiCoNi", "space_group": "P-3m1", "property": "electric field gradients and quadrupole couplings", "method": {"name": "r²SCAN", "program": "our DFT code", "known_error": "In our tests on 74 crystals, none a known magnet or with a U, 83 quadrupole couplings lay typically 10% from the measured ones, but small ones can be far off, and in four salts with nearly degenerate d orbitals Fe's Mössbauer splittings were mostly 1.6 to 3 times too large."}, "notes": ["The gradients are for atoms at rest. Vzz is the tensor's principal value of largest size. A coupling is the size of eQVzz/h, for the isotope's tabulated quadrupole moment Q (Stone, IAEA, INDC(NDS)-0833, 2021). A site's number counts its element's sites in the structure's order.", "The gradients are those of the magnetic state, whose order, uneven filling of the orbitals or slight distortion can give a site a gradient or an asymmetry that the structure's symmetry forbids. Where it makes a site's atoms differ, the largest is given. An NQR line leaves out the hyperfine field of that order, which would split it.", "The remaining notes are on the crystal's structure and ground state.", "r²SCAN puts the magnetic metals Cr, Fe and Co too low in energy beside many of their compounds, so one that has been made can seem unstable, most of all where that element is among its competing phases.", "r²SCAN can give a metal moments that are too large, or that the real one lacks, and can choose the wrong order."], "caution": "Some of these results are doubtful; see the notes after them.", "structure": {"cell": {"a": 4.127, "c": 4.971}, "sites": [["Ti", "2d", "1/3", "2/3", 0.2065], ["Co", "2d", "1/3", "2/3", 0.7004], ["Ni", "1a", 0, 0, 0], ["Ni", "1b", 0, 0, 0.5]], "relaxed_in": "r²SCAN", "starting_structure": "a calculated one from the Alexandria database"}, "values": {"sites": {"Ti": {"Vzz_1e21_V_per_m2": 2.17, "asymmetry": 0.0, "isotope": "49Ti", "quadrupole_coupling_size_MHz": 12.9, "highest_NQR_line_MHz": 2.77}, "Co": {"Vzz_1e21_V_per_m2": 6.74, "asymmetry": 0.0, "Vzz_axis": "along c (towards a neighbouring Ti)", "isotope": "59Co", "quadrupole_coupling_size_MHz": 68.5, "highest_NQR_line_MHz": 14.7}, "Ni1": {"Vzz_1e21_V_per_m2": -1.24, "asymmetry": 0.0, "isotope": "61Ni", "quadrupole_coupling_size_MHz": 4.88, "highest_NQR_line_MHz": 2.44}, "Ni2": {"Vzz_1e21_V_per_m2": 6.55, "asymmetry": 0.0, "isotope": "61Ni", "quadrupole_coupling_size_MHz": 25.7, "highest_NQR_line_MHz": 12.8}}}, "ground_state": {"method": "r²SCAN", "program": "our DFT code", "energy_above_hull_meV_per_atom": 138, "magnetic_order": "ferromagnetic"}, "notes_on_the_results": {"notes": ["By Löwdin's projections, Co's d orbitals hold 7.84 electrons, and dxy + dx²−y² − (dxz + dyz)/2 − dz² is +0.14, with z along the axis of Vzz. These counts move charge from anions to cations, so they compare only between sites with like neighbours, and to about 0.03 electron. A positive imbalance makes Vzz more positive, but uneven p orbitals, which aren't counted, often outweigh it.", "The gradient at Ni1 and Ni2 is less sure than the known error says. In our repeats of gradients over 0.3 × 10²¹ V/m² that passed our other checks, our DFT code's and VASP's sizes differed by over a quarter at 17 of 48 sites of Ni and 12 of 44 of Ir, against 4% of all others.", "At Ti, Ni1 and Ni2, a coarser mesh of k-points may change the gradient by up to a quarter, or by 0.04 × 10²¹ V/m² where it is small.", "The remaining notes are on the crystal's structure and ground state.", "The crystal's relaxation began in space group P6_3/mmc with 6 atoms in the primitive cell, and didn't keep that symmetry."]}, "run_times": {"this_property": ["Our DFT code, r²SCAN single point with electric field gradients, with its SCF unconverged, 2 runs (12 atoms, 1,701 k-points, spin-polarised): 2.8 to 11 min each on 16 vCPUs.", "Our DFT code, r²SCAN single point with electric field gradients (12 atoms, 1,701 k-points, spin-polarised): 7.7 min on 32 vCPUs (Intel Xeon).", "Our DFT code, r²SCAN single point with electric field gradients (12 atoms, 576 k-points, spin-polarised): 5.4 min on 16 vCPUs (Intel Xeon).", "Our DFT code, r²SCAN single point (12 atoms, 720 k-points, spin-polarised): 4.8 min on 16 vCPUs (Intel Xeon).", "Together these used 10 vCPU-hours."]}}